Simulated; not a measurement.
{"formula": "Ba7Sr8", "space_group": "P4_2/mnm", "property": "magnetic ground state among collinear orders", "method": {"name": "r²SCAN", "program": "dft", "known_error": "On metals with no moment on V to Ni or in an f shell in our tests, it told rightly whether a magnet has a net moment or is an antiferromagnet in 4 of 7, gave moments to 7 of 18 that have no magnetic order, and made weak magnets' moments several times too large. Its competing phases and elements may have used any of our builds. Put on one zero, their energies agreed within 0.13 meV per atom in nine of ten, but about one magnetic run in fifty ended in another state."}, "notes": ["The moments are spins alone, and a site's is that within a sphere whose radius is about 0.4 of its atom's shortest bond.", "A label such as Ba2 counts that element's sites, in the structure's order."], "caution": "Some of these results are doubtful; see the notes after them.", "structure": {"cell": {"a": 15.202, "c": 8.044}, "sites": [["Ba", "2a", 0, 0, 0], ["Ba", "4f", 0.3981, 0.3981, 0], ["Ba", "8i", 0.0611, 0.7348, 0], ["Sr", "8i", 0.1313, 0.4673, 0], ["Sr", "8j", 0.1862, 0.1862, 0.2511]], "relaxed_in": "r²SCAN", "starting_structure": "a calculated one from the Alexandria database"}, "values": {"magnetic_order": "antiferromagnetic", "kind_of_order_is_decided_in_this_method": true, "net_moment_μB_per_formula_unit": 0.0}, "ground_state": {"method": "r²SCAN", "program": "dft", "energy_above_hull_meV_per_atom": 42}, "notes_on_the_results": {"notes": ["By their coarse meshes of k-points, the list's energies can be several meV off.", "Spins are opposed in all of the Sr1–Sr1 pairs at 4.11 Å and in all of the Ba2–Sr1 pairs at 4.19 Å. DFT often gives a metal weak moments that the real one lacks, so this one's may not be real.", "This is the lowest state found from eight collinear starts. The list's distances and energies, per magnetic atom, are from rougher runs with fewer k-points, on the structure relaxed from parallel spins. The order that ends lowest has all of Ba2–Ba2 at 4.27 Å, none of Ba2–Ba3 at 4.79 Å and all at 7.21 Å opposed. With the two compared states relaxed and with the full k-points, this state lies 37 meV per magnetic atom below the state whose large Ba spins are parallel. The list leaves out further states, from −12.7 up. The atoms that count as magnetic here are 4/7 of the Ba and 1/4 of the Sr.", "In its magnetic order, a distortion strains the crystal by up to 0.2% and shifts atoms by up to 0.07 Å, which is averaged out in the structure that is given."]}}